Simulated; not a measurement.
{"subject": "Diffusion of one Ag adatom on Ta(110)", "series": ["Adatoms on Ta(110), in which the adatom changes", "Ag adatoms on metals' bcc (110) faces, in which the substrate's metal changes"], "substrate": "The cell has Ta₆₄ and one adatom, in 11.41 × 11.41 Å at 109°, and is 22.5 Å high. It was cut from the bcc crystal (a = 3.294 Å in r²SCAN+rVV10), with close-packed rows along x, and its lowest 32 atoms are held. The clean slab was relaxed in each semilocal method, also from one random shake, which found nothing lower by over 0.02 eV. No other reconstruction was tried, whatever the real face does.", "method": {"r²SCAN+rVV10": "Plane-wave PAW in the DFT code, with a cutoff of 450 eV (the middle of a smooth one), 3 × 3 k-points centred on Γ, Gaussian smearing of 0.15 eV extrapolated to zero, and a dipole correction. Sites and saddles were run without spin, unless a test of each found a lower magnetic state. Each site and saddle is converged to 0.03 eV/Å on DFT's own forces, and each saddle's DFT curvature along its path is negative or nearly zero, unless a doubt says otherwise. Forces had an SCF tolerance of 1e-6 eV an atom, which is looser than the default. Each energy had the default, and the program's search for lower electronic states.", "PBEsol": "Converged in the same way at its own lattice constant (-0.4%), with a cutoff of 420 eV. Its points began at r²SCAN+rVV10's, and it had no search of its own for other sites or paths.", "RPBE": "Converged in the same way at its own lattice constant (+1.4%), with a cutoff of 420 eV. Its points began at r²SCAN+rVV10's, and it had no search of its own for other sites or paths.", "search": "The learned potential PET-MAD-S v1.6.0 and then PET-OMAD-S v1.0.0, corrected to this case's 10 r²SCAN+rVV10 points, proposed the structures. From 6 unlike places it found 1 site and traced 2 paths between sites, and 2 exchanges with one surface atom, of which DFT followed the lowest if it came within about 0.6 eV of the hops. Every energy here is DFT's, but which sites a saddle joins, and the stability of each point in other directions, rest on that corrected potential. An exchange that DFT didn't follow can still end far below the adatom's lowest site.", "left_out": "The energies have no zero-point or thermal part, and no spin–orbit coupling. The cell is neutral, and the surface has no defects but those named."}, "known_errors": ["Against 87 measured barriers on flat faces, mostly of metals, r²SCAN+rVV10's median error is 26% (0.08 eV), more often too high than too low, which misses our mark of 20%. Between cases that share an adatom or a substrate and differ by over 0.1 eV, it has the right order in 169 of 186 pairs, with a mean error of 47% of the mean difference. The measurements have errors too, and those of different laboratories sometimes differ severalfold. On the 67 that all three have, the median errors are 25% in r²SCAN+rVV10, 26% in PBEsol and 19% in RPBE.", "Against 26 measured adsorption energies of metal atoms, nearly all on metals, r²SCAN+rVV10's median error is 26% (0.53 eV; always guessing the measured median gives 15%), and it binds too strongly in 21. That misses our mark of 10%.", "A harder search from other starts, begun on another potential, was made for 24 random cases of this sort. It changed none of 31 barriers by over 0.03 eV, and 2 more had a value in only one of the searches. Rearranged structures are only met by chance, and it met one over 0.1 eV below the usual search's lowest in 1 of those cases. In one its lowest site was 1.6 eV (20%) higher.", "In 15 random cases on flat metals, two more layers with a finer k-mesh and more vacuum changed barriers by a mean of 0.01 eV (2% of their mean size) and at most 0.03 eV, and adsorption energies by a mean of 0.04 eV (1% or less of their mean size) and at most 0.14 eV. In 1 case the larger cell gave no barrier. In one more the two cells' lowest sites were unlike structures, 2.8 eV apart.", "In 11 random cases on flat metals, a wider cell changed barriers by a mean of 0.01 eV (3% of their mean size) and at most 0.07 eV, and adsorption energies by a mean of 0.04 eV (1% of their mean size) and at most 0.11 eV. In one more the two cells' lowest sites were unlike structures, 1.1 eV apart."], "meanings": "An adsorption energy is from the clean slab and the free atom, and is negative where the atom binds. A barrier for hopping is the highest saddle on the lowest route that was found from the adatom's lowest site to a copy of it, less that site's energy. A structure counts as rearranged, and not as a site, if an atom of the slab has left its place, or if the adatom lies over 2 Å below where it would touch the slab from above (by covalent radii).", "energies_eV": {"barrier for hopping, in the easiest direction": {"r²SCAN+rVV10": 0.283, "PBEsol": 0.297, "RPBE": 0.235}, "adsorption energy": {"r²SCAN+rVV10": -3.476, "PBEsol": -3.372, "RPBE": -2.607}}, "agreement_between_methods": ["The barrier for hopping spans 0.062 eV among these 3 methods, or 23% of their mean size.", "The adsorption energy spans 0.869 eV among these 3 methods, or 28% of their mean size.", "They agree on the sign of each energy that more than one of them gives."], "rates_per_second": {"about": "At 25, 100, 250 and 400 °C, for crossing one copy of that saddle from the site that its barrier counts from, by transition-state theory with no tunnelling or recrossing. Every method takes r²SCAN+rVV10's prefactors, which treat the adatom alone, on a held slab, as a quantum harmonic oscillator. The prefactors haven't been checked against measurements, and an error of 0.1 eV in a barrier changes a rate 49-fold at 25 °C and 5.6-fold at 400 °C.", "hopping, in the easiest direction": {"prefactor": "1.0e12, 1.0e12, 1.0e12, 1.0e12 (from vibrations of 0.9, 2.4 and 3.9 THz at the site, and 2.2 and 3.9 THz across the saddle)", "r²SCAN+rVV10": "1.7e7, 1.5e8, 1.9e9, 7.6e9", "PBEsol": "9.6e6, 9.8e7, 1.4e9, 6.0e9", "RPBE": "1.1e8, 6.7e8, 5.5e9, 1.7e10", "fastest_over_slowest": "11, 6.9, 4, 2.9"}}, "routes_in_r²SCAN+rVV10": {"barrier for hopping, in the easiest direction": "Routes of this height span the whole plane. On the corrected potential one of them has 1 move, of 2.9 Å, and advances by (-2.9, 0.0) Å."}, "sites_and_saddles_in_r²SCAN+rVV10": {"lowest site": {"place": "a long bridge (the lattice's own site)", "nearest_neighbours_A": "2 Ta at 2.75, 1 Ta at 3.10, 1 Ta at 3.11", "height_over_the_clean_slab's_outermost_atom_A": 2.14, "most_displaced_atom_of_the_slab": "Ta, by 0.09 Å", "adatom's_Bader_charge_e": -0.42, "adatom's_Hirshfeld_moment_muB": 0.0, "change_in_the_work_function_eV": -0.32, "atoms_around_the_adatom_A": "Ag 0.00 0.00 0.00; Ta 1.00 1.42 -2.13; Ta -1.00 -1.42 -2.13; Ta -1.87 1.32 -2.10; Ta 1.87 -1.32 -2.10; Ta 0.00 0.00 -4.35"}, "saddle of the hop": {"energy_over_the_lowest_site_eV": 0.283, "place": "a short bridge", "nearest_neighbours_A": "1 Ta at 2.71, 1 Ta at 2.72", "height_over_the_clean_slab's_outermost_atom_A": 2.24, "most_displaced_atom_of_the_slab": "Ta, by 0.08 Å", "adatom's_Bader_charge_e": -0.37, "adatom's_Hirshfeld_moment_muB": 0.0, "change_in_the_work_function_eV": -0.34, "adatom's_rough_share_of_the_motion_along_the_path": 0.98, "atoms_around_the_adatom_A": "Ag 0.00 0.00 0.00; Ta -0.49 1.41 -2.27; Ta 0.49 -1.41 -2.27; Ta -2.35 -1.33 -2.17; Ta 2.35 1.33 -2.17; Ta -3.34 1.35 -2.22; Ta 3.34 -1.35 -2.22"}}, "clean_surface": {"work_function_eV": {"r²SCAN+rVV10": 4.99, "PBEsol": 4.88, "RPBE": 4.65}, "top_layer's_d_band_centre_from_the_Fermi_level_eV": {"r²SCAN+rVV10": {"Ta": 1.23}}}, "free_atom": {"moment_muB": {"r²SCAN+rVV10": 1.0, "PBEsol": 1.0, "RPBE": 1.0}}, "run_times": ["r²SCAN+rVV10 relaxation of a bulk metal in the DFT code (1 atoms): 12 s on 8 vCPUs (AMD EPYC).", "r²SCAN+rVV10 relaxation of a clean slab (64 atoms): 846 s on 16 vCPUs (AMD EPYC).", "search for sites and paths on the learned potential PET-MAD-S v1.6.0 (65 atoms): 142 s on 8 vCPUs (AMD EPYC).", "r²SCAN+rVV10 single points that steer the search in the DFT code, 2 runs (65 atoms): 115 to 686 s each on 16 vCPUs (AMD EPYC 9755, Intel Xeon).", "search for sites and paths on the learned potential PET-OMAD-S v1.0.0, corrected to the DFT points so far, 2 runs (65 atoms): 154 to 172 s each on 8 vCPUs (AMD EPYC).", "r²SCAN+rVV10 points that settle a minimum, and its search for lower states, in the DFT code (65 atoms): 1,094 s on 16 vCPUs (AMD EPYC).", "r²SCAN+rVV10 points that settle a saddle, and its search for lower states, in the DFT code (65 atoms): 1,938 s on 16 vCPUs (Intel Xeon 6975P-C).", "r²SCAN+rVV10 single point of a clean slab, with the search for lower states, in the DFT code (64 atoms): 767 s on 16 vCPUs (AMD EPYC).", "r²SCAN+rVV10 states of a free atom in the DFT code (1 atoms): 28 s on 8 vCPUs (AMD EPYC).", "r²SCAN+rVV10 single points for the adatom's vibrations in the DFT code, 2 runs (65 atoms): 804 to 1,071 s each on 16 vCPUs (Intel Xeon).", "PBEsol relaxation of a bulk metal in the DFT code (1 atoms): 8 s on 8 vCPUs (AMD EPYC).", "PBEsol relaxation of a clean slab, 2 runs (64 atoms): 30 to 420 s each on 16 vCPUs (AMD EPYC).", "PBEsol single point of a clean slab, with the search for lower states, in the DFT code (64 atoms): 391 s on 16 vCPUs (AMD EPYC).", "PBEsol states of a free atom in the DFT code (1 atoms): 9 s on 8 vCPUs (AMD EPYC).", "PBEsol points that settle a minimum, and its search for lower states, in the DFT code (65 atoms): 752 s on 16 vCPUs (Intel Xeon 6975P-C).", "PBEsol points that settle a saddle, and its search for lower states, in the DFT code (65 atoms): 569 s on 16 vCPUs (AMD EPYC).", "RPBE relaxation of a bulk metal in the DFT code (1 atoms): 9 s on 8 vCPUs (AMD EPYC).", "RPBE relaxation of a clean slab, 2 runs (64 atoms): 38 to 529 s each on 16 vCPUs (AMD EPYC).", "RPBE single point of a clean slab, with the search for lower states, in the DFT code (64 atoms): 413 s on 16 vCPUs (AMD EPYC).", "RPBE states of a free atom in the DFT code (1 atoms): 10 s on 8 vCPUs (AMD EPYC).", "RPBE points that settle a minimum, and its search for lower states, in the DFT code (65 atoms): 1,561 s on 16 vCPUs (Intel Xeon).", "RPBE points that settle a saddle, and its search for lower states, in the DFT code (65 atoms): 633 s on 16 vCPUs (Intel Xeon)."]}